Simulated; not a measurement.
{"formula": "Cs3KF4", "space_group": "Cmmm", "property": "relaxed structure and formation energy", "method": {"name": "r²SCAN", "program": "dft", "known_error": "On oxides and halides in our tests, it missed measured formation enthalpies by 0.07 eV per atom and volumes by 1% on average. Its competing phases and elements may have used any of our builds. Put on one zero, their energies agreed within 0.13 meV per atom in nine of ten, but about one magnetic run in fifty ended in another state."}, "notes": ["A learned potential took the relaxation's first steps, and DFT finished it. No distortion of lower symmetry was looked for, except any that an order of spins or orbitals brings, so the crystal may be unstable against one.", "The hull is built from a list of measured and predicted phases of these elements, in the same method. Most of those were relaxed by a learned potential and then loosely by DFT, which in a few left the potential's cell as it was.", "A label such as Cs1 counts that element's sites, in the structure's order.", "The formation energy is relative to bcc Cs, bcc K and F₂ molecules.", "The gap of a halide in r²SCAN is typically 25 to 35% too narrow, by our tests."], "values": {"formation_energy_eV_per_atom": -2.849, "energy_above_hull_meV_per_atom": 25, "cohesive_energy_eV_per_atom": 3.65, "band_gap_eV": 6.04, "gap_is_direct": false, "least_direct_gap_eV": 6.09, "density_g_per_cm3": 4.25, "volume_Å3_per_atom": 25.11, "magnetic_order": "none", "dimensions_of_bonding": 3, "is_polar": false, "nearest_neighbours_Å": {"K–F": 2.78, "Cs–F": 2.93}, "neighbours": {"Cs1": "6 F (4 at 3.04 and 2 at 3.07 Å) [CsF₆ octahedron, angles 86 to 94°]", "Cs2": "6 F at 2.93 Å [CsF₆ octahedron, angles 85 to 95°]", "K": "6 F (2 at 2.78 and 4 at 2.82 Å) [KF₆ octahedron, angles 86 to 94°]", "F1": "2 K at 2.82 Å and 4 Cs (2 at 2.93 and 2 at 3.04 Å)", "F2": "1 K at 2.78 Å and 5 Cs (4 at 2.93 and 1 at 3.07 Å)"}, "lowest_mixture_of_other_formulas": [{"formula": "CsF", "space_group": "Fm-3m", "share_of_atoms": 0.75, "formation_energy_eV_per_atom": -2.856, "structure_is_from": "the Materials Project"}, {"formula": "KF", "space_group": "Fm-3m", "share_of_atoms": 0.25, "formation_energy_eV_per_atom": -2.929, "structure_is_from": "the Materials Project"}], "energy_above_that_mixture_meV_per_atom": 25}, "structure": {"cell": {"a": 8.298, "b": 11.701, "c": 4.138}, "sites": [["Cs", "2a", 0, 0, 0], ["Cs", "4f", 0.25, 0.25, 0.5], ["K", "2b", 0.5, 0, 0], ["F", "4h", 0.2685, 0, 0.5], ["F", "4i", 0, 0.2627, 0]], "relaxed_in": "r²SCAN", "before_relaxation": {"source": "a calculated one from the Alexandria database", "space_group": "Cmmm", "cell": {"a": 8.423, "b": 11.868, "c": 4.205}, "sites": [["Cs", "2a", 0, 0, 0], ["Cs", "4f", 0.25, 0.25, 0.5], ["K", "2b", 0.5, 0, 0], ["F", "4h", 0.266, 0, 0.5], ["F", "4i", 0, 0.2613, 0]]}}, "notes_on_the_results": {"notes": ["Learned potentials relaxed some other structures of this formula and put them higher, and DFT didn't calculate them. The nearest is in space group C2/m, and is estimated to lie about 60 meV per atom higher.", "The relaxed crystal is itself among the listed phases, one from Alexandria.", "No moments survive from a start with parallel spins.", "The band gap is indirect, from the zone-boundary point k = (0, 1, 0.5) to Γ. The least direct gap lies at the zone-boundary point k = (0, 1, 0.5). Here k is in the reciprocal axes of the conventional cell."]}, "run_times": {"relaxation_and_ground_state": ["The learned potential PET-MAD, first guess at the structure, which DFT may not use (8 atoms): 9 s on 4 vCPUs (AMD EPYC).", "r²SCAN single point, 2 runs (8 atoms): 11 s (224 k-points) and 16 s (54 k-points, spin-polarised) on 4 vCPUs (Intel Xeon).", "r²SCAN relaxation (8 atoms, 54 k-points, 3 steps): 9 s on 4 vCPUs (Intel Xeon).", "r²SCAN single point with band energies, 2 runs (8 atoms, 54 k-points): 12 s (bands at 12 k-points) and 16 s (bands at 77 k-points) on 4 vCPUs (Intel Xeon).", "Together these used 4.9 vCPU-minutes."]}}